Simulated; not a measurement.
{"formula": "Mg2Sn", "space_group": "Fm-3m", "property": "lattice thermal conductivity", "of": {"temperature_K": 600}, "method": {"name": "the phonons' Boltzmann equation with three-phonon, four-phonon and isotope scattering, and wave-like tunnelling between branches, on forces from r²SCAN", "program": "The DFT code, phono3py 4.13 and FourPhonon 1.3, with our own scripts for the force constants", "known_error": "In our tests near 300 K, some in PBEsol, crystals that were too anharmonic for this method or had imaginary modes came out at 0.3 to 4 times the measured value."}, "notes": ["Wavevectors q are in the reciprocal axes of the conventional cell.", "The values leave out spin–orbit coupling.", "The remaining notes are on the crystal's structure and ground state.", "With spin–orbit coupling a gap in r²SCAN is usually too narrow, so it needn't be nearer the real one than the gap without."], "caution": "Some of these results are doubtful; see the notes after them.", "values": {"conductivity_W_per_m_K": null}, "structure": {"cell": {"a": 6.76}, "sites": [["Mg", "8c", 0.25, 0.25, 0.25], ["Sn", "4a", 0, 0, 0]], "relaxed_in": "r²SCAN", "starting_structure": "a measured one from the Crystallography Open Database"}, "ground_state": {"method": "r²SCAN", "program": "dft", "energy_above_hull_meV_per_atom": 0, "magnetic_order": "none"}, "notes_on_the_results": {"notes": ["The conductivity isn't settled, since in displacements as large as thermal motion's at 600 K the cubic forces are 32.1% of the harmonic ones, and we trust force constants of the lattice at rest only up to 30%. Its phonons' widths are on average 2.8% of their frequencies. The fitted force constants give no imaginary phonon.", "The solution itself came to 3.89 W/(m K), as a mean over directions. That and the figures below may be far off, and count as no values. In our tests, crystals that were too anharmonic mostly came out at 0.4 to 0.9 times their measured conductivities, but CuI at 4 times. The force constants were fitted to the forces in 70 randomly displaced supercells, without the long-range forces of Born charges, for which the crystal's gap in r²SCAN is too narrow.", "The heat capacity is 1.59 MJ/(m³ K). In displacements as large as classical thermal motion's, the cubic forces are 32% of the harmonic ones. The strongest bonds set that figure, which says little of a loosely held atom. Over all the modes, most of which carry little heat, the phonons' widths are on average 2.8% of their frequencies. Four-phonon collisions make 14% of the scattering of those that carry the heat.", "Half of the heat is carried by phonons below 64 cm⁻¹, and nine tenths below 186, in a spectrum that reaches 294 and whose widest gap runs from 127 to 155. Half is carried by free paths of over 14 nm, in modes that hold 2.3% of the heat capacity. Half is carried by phonons that are faster than 2.4 km/s, and half by those that live longer than 6.3 ps. These medians follow whichever modes still carry the heat, so more scattering can raise them.", "By frequency, in steps of 25 cm⁻¹ from zero, the shares of the heat are 11, 27, 25, 20, 3, 0, 2, 6 and 5%, with 2% above 225. By branch, counted from the lowest at each wavevector, the first 6 carry 25, 31, 30, 2, 2 and 4%, and the other 3 together 6%.", "These are the 8 modes with the largest shares of the heat on this mesh of 4,913 wavevectors, each with its number of equivalent wavevectors, its frequency, speed and lifetime, and their joint share: branch 3 at q = (1/17, 1/17, 1/17), ×8, 26 cm⁻¹, 5.1 km/s, 42 ps, 4.8%; branch 3 at q = (2/17, 0, 0), ×6, 28 cm⁻¹, 4.8 km/s, 52 ps, 3.5%; branch 2 at q = (1/17, 1/17, 1/17), ×8, 15 cm⁻¹, 2.9 km/s, 92 ps, 3.2%; branch 1 at q = (1/17, 1/17, 1/17), ×8, 15 cm⁻¹, 2.9 km/s, 92 ps, 3.2%; branch 3 at q = (3/17, 1/17, 1/17), ×24, 47 cm⁻¹, 4.6 km/s, 13 ps, 2.5%; branch 2 at q = (3/17, 1/17, 1/17), ×24, 29 cm⁻¹, 2.9 km/s, 24 ps, 1.9%; branch 3 at q = (2/17, 2/17, 0), ×12, 41 cm⁻¹, 4.6 km/s, 16 ps, 1.7%; branch 1 at q = (2/17, 2/17, 0), ×12, 23 cm⁻¹, 2.7 km/s, 45 ps, 1.7%. The modes nearest Γ also stand for the longer waves that the mesh misses, so their shares, and those of the lowest frequencies, depend on the mesh.", "It would be 17% higher without four-phonon scattering, 2% higher with one isotope of each element, and 1% lower by relaxation times, which treat every collision as resisting the flow. Tunnelling between modes gives 5% of it, or 0.18 W/(m K), which is left out of the shares of the heat above. Our own correction for the longest sound waves, which phono3py's mesh samples poorly, gives 8% of the conductivity. In grains of 100 nm, whose walls scatter every phonon, it is 2.90 W/(m K), or 75% as much. Of the heat in those grains, tunnelling aside, half is carried below 73 cm⁻¹ and nine tenths below 198, and the lowest three branches carry 80%. Tunnelling isn't calculated again for the mean values without four-phonon scattering, with one isotope of each element and in grains, but is held at 0.18 W/(m K).", "By the fitted force constants, the lowest optical mode at Γ is 194 cm⁻¹, with 71% of its kinetic energy on Mg and 29% on Sn; and the lowest mode of the waves that double the cell, at L, is 56 cm⁻¹, moving the atoms mostly across the wavevector, with 79% of its kinetic energy on Sn and 21% on Mg.", "A separate calculation of its harmonic spectrum, by frozen waves, found no imaginary mode at its own wavevectors.", "The remaining notes are on the crystal's structure and ground state.", "In r²SCAN, a gap as narrow as this crystal's is often half the real one, or less."]}, "run_times": {"this_property": ["Drawing of randomly displaced supercells: 1 s on 4 vCPUs (AMD EPYC).", "r²SCAN single point, 68 runs: from 8 s (24 atoms, 3×3×3 k-mesh) to 54 s (30 atoms, 80 k-points) on 16 vCPUs (AMD EPYC), summing to 18 min.", "r²SCAN single point, 6 runs: from 13 s (18 atoms, 30 k-points) to 22 s (21 atoms, 25 k-points) on 4 vCPUs (AMD EPYC), summing to 95 s.", "phono3py and FourPhonon, phonon Boltzmann transport with three-phonon scattering and randomly sampled four-phonon processes, after a fit of force constants to given forces (3 atoms, 4,913 three-phonon q-points): 1.9 min on 16 vCPUs (AMD EPYC).", "Together these used 5.4 vCPU-hours."]}}